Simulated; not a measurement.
{"formula": "Yb2BeSi2O7", "space_group": "P-42_1m", "property": "Bader charges", "method": {"name": "r²SCAN, with Bader's analysis of the density", "program": "our DFT code", "known_error": "In our tests on over 100 crystals, our DFT code's and VASP's mean charges of an element differed by 0.01 e in the median, and by about 0.3 e at most, in perchlorates, where our DFT code's match a calculation with all the electrons."}, "notes": ["Sites are numbered by element in the order of the structure's list, and are given only where an element's atoms differ by 0.05 e or more.", "A Bader charge is not an oxidation state: in a salt it's usually smaller, and in an alloy it also counts how the atoms share the space.", "Our own script averages the atoms' charges, and gives any maximum of the density on a bond between two like atoms of a non-metal or metalloid to those atoms.", "The values leave out spin–orbit coupling.", "The remaining notes are on the crystal's structure and ground state.", "r²SCAN binds trivalent Yb too weakly, by about 0.6 eV for each Yb atom beyond its usual error, and divalent YbCl₂ by 0.4, in our tests against measurement.", "r²SCAN puts ytterbium's filled 4f states too high, so the real gap may be much wider than r²SCAN's."], "structure": {"cell": {"a": 7.43, "c": 5.019}, "sites": [["Yb", "4e", 0.1633, 0.6633, 0.4876], ["Be", "2a", 0, 0, 0], ["Si", "4e", 0.3526, 0.8526, 0.0387], ["O", "2c", 0, 0.5, 0.8376], ["O", "4e", 0.3595, 0.8595, 0.7193], ["O", "8f", 0.0849, 0.1653, 0.8199]], "relaxed_in": "r²SCAN", "starting_structure": "a guess, made by putting other elements into another crystal's structure, and relaxing or resizing it with learned potentials"}, "values": {"mean_charges_e": {"Yb": 1.66, "Be": 1.77, "Si": 3.3, "O": -1.67}, "charges_of_unlike_sites_e": {"O1": -1.71, "O2": -1.63, "O3": -1.68}, "mean_basin_volumes_Å3": {"Yb": 14.7, "Be": 1.4, "Si": 2.8, "O": 14.6}}, "ground_state": {"method": "r²SCAN", "program": "our DFT code", "energy_above_hull_meV_per_atom": 16, "magnetic_order": "none"}, "notes_on_the_results": {"notes": ["The remaining notes are on the crystal's structure and ground state.", "Spin–orbit coupling takes the ground state's density of states at the Fermi level from 0.00 to 4.49 per eV per atom."]}, "run_times": {"this_property": ["Our DFT code, r²SCAN single point with Bader charges (24 atoms, 320 k-points): 35 s on 16 vCPUs (Intel Xeon)."]}}